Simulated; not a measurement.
{"formula": "La2MgZnTe5", "space_group": "Cmc2_1", "property": "point defect", "of": {"defect": "Li on Zn's site"}, "method": {"name": "r²SCAN+rVV10 supercell at one k-point, searched from several starting structures in PBEsol, corrected for its size, and set against HSE06's band edges", "program": "VASP 6.6.1, with our DFT code for the band edges and the permittivity, and pydefect 0.10.1 for the correction", "known_error": "Twenty-four acceptors' levels were 0.26 eV from measured ones on average, and mostly too deep; formation energies were 0.5 eV off for Schottky and Frenkel pairs, nearly all in halides, and a like calculation of neutral oxygen vacancies was 0.8 eV off."}, "notes": ["Charges from +1 to −1 were calculated, in a supercell of 54 atoms whose images lie 11.5 Å apart. There, at one mean-value k-point, away from Γ, VASP relaxed eight defect structures with PBEsol, and then, with r²SCAN+rVV10, the best at each charge that the defect held. A relaxation stops, often at its first step in the second functional, once it is predicted to gain under 4 meV more in the first or 8 meV in the second, and that gain is counted. One that runs out of steps may have up to 50 meV left. The size correction (after Kumagai and Oba) uses a static permittivity of 19 to 20 by axis.", "Only the nearest neighbours are listed, so longer bonds may be left out.", "The remaining notes are on the crystal's structure and ground state.", "Without spin–orbit coupling, a narrow gap in r²SCAN+rVV10 of a compound of Sb, Te, Hg or Tl can be too wide as well as too narrow.", "With spin–orbit coupling a gap in r²SCAN+rVV10 is usually too narrow, so it needn't be nearer the real one than the gap without."], "caution": "Some of these results are doubtful; see the notes after them.", "structure": {"cell": {"a": 4.366, "b": 19.011, "c": 12.95}, "sites": [["La", "4a", 0, 0.1132, 0], ["La", "4a", 0, 0.1307, 0.3839], ["Mg", "4a", 0, 0.2025, 0.6738], ["Zn", "4a", 0, 0.4367, 0.2318], ["Te", "4a", 0, 0.0468, 0.6246], ["Te", "4a", 0, 0.2861, 0.0231], ["Te", "4a", 0, 0.3103, 0.3335], ["Te", "4a", 0, 0.3544, 0.688], ["Te", "4a", 0, 0.4977, 0.9078]], "relaxed_in": "r²SCAN+rVV10", "starting_structure": "a calculated one from the Alexandria database"}, "values": {"host_band_gap_eV": 1.37, "stable_charges": [0, -1], "transition_levels": [{"charges": "0/-1", "above_valence_band_eV": 0.02, "below_conduction_band_eV": 1.36, "kind": "shallow acceptor"}], "formation_energy_with_fermi_level_at_valence_band_top_eV": {"0": 0.94, "-1": 0.96}, "formation_energy_with_fermi_level_in_mid_gap_eV": 0.27, "growth_for_these_energies": {"favours_the_defect": "most", "chemical_potentials_from_elements_at_0_K_eV": {"Li": -1.54, "Zn": -0.6}, "in_equilibrium_with": ["the phases into which the crystal would decompose, in its place", "solid La₂Te₃ (structure by analogy)", "solid ZnTe from the Materials Project", "solid La₆Te₁₁ from our own calculations", "solid Li₂Te from the Materials Project"]}}, "ground_state": {"method": "r²SCAN+rVV10", "program": "our DFT code", "energy_above_hull_meV_per_atom": 21, "magnetic_order": "none"}, "notes_on_the_results": {"notes": ["Aligned by the mean electrostatic potential, HSE06's valence-band top lies 0.24 eV below r²SCAN+rVV10's, and its conduction-band bottom 0.07 eV above r²SCAN+rVV10's, whose gap is 1.06 eV with the supercell's settings. These values leave out spin–orbit coupling, which narrows the ground state's gap by 0.20 eV. Unless it is said below, a deep level stays put while those edges move, so its depth changes by that edge's shift.", "The level (0/−1) is shallow: no deeper state of its hole was found by a search that began in PBEsol, and a hydrogen-like model with a calculated band mass of 0.53 free-electron masses binds it by roughly 0.019 eV.", "At a charge of −1, it has 4 Te at 2.64 to 2.75 Å, where Zn had 4 Te at 2.60 to 2.74 Å.", "These energies put the crystal 21 meV per atom above its competing phases of other formulas, which is within the functional's error, so it is taken as level with them, which narrows the chemical potentials' range or fixes them.", "Much of the conduction-band bottom lies on La, whose 4f levels r²SCAN+rVV10 misplaces, so the defect's levels are less sure than usual.", "With the Fermi level less than 0.42 eV below the conduction-band bottom its energy is below zero, so it would form until it had pushed the Fermi level back."]}, "run_times": {"this_property": ["Our DFT code, r²SCAN single point, 2 runs (18 atoms): 21 s (20 k-points) and 51 s (80 k-points) on 4 vCPUs (AMD EPYC).", "Our DFT code, r²SCAN single point with band energies (18 atoms, 20 k-points, bands at 48 k-points): 22 s on 16 vCPUs (AMD EPYC).", "Our DFT code, r²SCAN single point with band energies, 2 runs (18 atoms): 28 s (60 k-points, bands at 4 k-points) and 34 s (20 k-points, bands at 16 k-points) on 4 vCPUs (AMD EPYC).", "Our DFT code, HSE06 single point with band energies (18 atoms, 48 k-points, bands at 1 k-point): 13 min on 32 vCPUs (AMD EPYC).", "Our DFT code, r²SCAN DFPT Γ-point phonons, permittivity and Born charges with their ground state (18 atoms, 81 k-points, further k-points of its own for the field's response): 5.0 min on 16 vCPUs (AMD EPYC).", "pydefect, finite-size charge corrections, 7 runs: 2 s each on 4 vCPUs (Intel Xeon), summing to 14 s.", "Its runs, timed or not, include those on the perfect crystal, and any on an element, but not those behind its hull of competing phases."]}}